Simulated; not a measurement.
{"material": "amorphous Si₉₄B₆ oxide", "nominal_atomic_percent": {"B": 2.02, "O": 66.33, "Si": 31.65}, "how_its_cells_were_made": "The learned potential PET-MAD-S 1.6 cooled 6 melts of about 101 atoms (starting temperature 4500 K) at 120 K/ps, with its pressure corrected to DFT's, to 45% of their starting temperature, and then to 300 K in a few ps. VASP, in r²SCAN+rVV10 without spin, then relaxed each glass's atoms and volume at 0 K. Springs kept the hot anions from pairing. So fast a quench leaves more disorder than a real glass has, and the composition may really crystallise or unmix.", "cell": "Number 4 of 6. One cell's values scatter about the glass's.", "atoms_in_the_cell": {"B": 2, "O": 67, "Si": 32}, "structure": {"method": "A learned potential's quench, last relaxed in r²SCAN+rVV10 by our DFT code.", "cubic_cell_side_angstrom": 11.557, "positions_angstrom": {"B": [[1.04, 2.95, 4.21], [3.51, 10.88, 0.08]], "O": [[5.58, 7.43, 9.99], [1.58, 4.94, 10.29], [5.33, 6.93, 7.32], [1.91, 5.89, 3.83], [5.58, 5.03, 9.17], [9.84, 5.19, 0.11], [10.74, 7.67, 11.51], [8.43, 5.16, 2.19], [3.58, 0.97, 4.18], [2.19, 10.55, 3.03], [6.85, 0.99, 6.95], [2.38, 0.07, 0.27], [6.17, 5.48, 5.3], [6.57, 0.45, 0.39], [5.66, 3.36, 6.63], [1.19, 8.83, 1.34], [2.2, 3.1, 3.5], [1.81, 7.5, 10.83], [0.27, 8.81, 5.52], [7.71, 3.0, 3.39], [10.19, 2.5, 9.3], [6.13, 2.49, 8.95], [6.72, 11.44, 9.32], [8.25, 3.18, 7.52], [10.56, 2.17, 6.75], [3.59, 5.06, 5.83], [8.8, 1.07, 10.93], [6.65, 9.52, 11.06], [1.21, 6.35, 6.26], [7.54, 7.74, 6.31], [4.72, 3.36, 4.26], [11.27, 5.44, 2.2], [9.64, 6.4, 9.41], [0.72, 1.75, 4.77], [5.44, 3.19, 11.25], [3.43, 4.46, 0.5], [4.19, 10.05, 4.64], [10.97, 6.57, 4.45], [10.97, 11.31, 5.79], [8.64, 0.92, 2.03], [3.18, 7.66, 5.37], [4.21, 2.38, 1.96], [9.7, 1.55, 4.34], [1.43, 0.38, 9.45], [3.46, 8.25, 2.87], [1.87, 2.51, 11.21], [0.58, 6.61, 8.72], [3.31, 6.47, 8.94], [4.48, 11.18, 10.72], [6.06, 9.81, 7.37], [10.44, 11.42, 9.22], [1.97, 10.89, 5.65], [0.65, 10.03, 7.78], [3.59, 3.44, 9.53], [0.46, 9.68, 10.42], [8.07, 7.27, 11.24], [11.38, 1.07, 11.33], [5.81, 4.49, 1.94], [7.64, 2.95, 0.84], [10.37, 7.1, 6.98], [10.53, 4.58, 7.77], [7.73, 8.3, 8.89], [10.06, 3.15, 2.14], [5.59, 7.86, 4.65], [8.36, 10.32, 7.36], [3.65, 9.79, 0.87], [0.18, 4.01, 4.36]], "Si": [[4.13, 8.47, 4.34], [0.58, 10.26, 6.18], [9.86, 3.12, 7.84], [9.57, 6.65, 11.0], [0.62, 8.42, 11.43], [6.96, 11.15, 7.75], [9.92, 4.72, 1.66], [4.72, 3.64, 1.06], [2.62, 3.84, 10.77], [11.47, 7.27, 5.82], [7.33, 3.96, 2.11], [1.41, 1.01, 10.95], [5.03, 4.32, 5.51], [7.01, 8.12, 10.33], [7.48, 8.92, 7.42], [3.66, 2.41, 3.49], [10.2, 1.15, 10.19], [0.35, 10.72, 9.19], [1.86, 6.39, 9.66], [5.2, 3.55, 9.7], [2.58, 9.33, 2.01], [6.11, 11.01, 10.75], [6.15, 6.99, 5.9], [10.68, 6.12, 8.24], [10.86, 1.31, 5.43], [6.77, 2.53, 7.47], [2.95, 11.05, 4.38], [2.53, 6.19, 5.33], [9.07, 2.14, 3.01], [4.94, 6.48, 8.84], [0.33, 5.49, 3.68], [7.89, 1.35, 0.65]]}}, "density": {"method": "The volume that VASP's r²SCAN+rVV10 gave after the learned potential's quench.", "known_error": "It was 4% from the measured density (root mean square) in 45 oxide glasses and dense films.", "g_per_cm3": 2.14}, "thermal_conductivity": {"method": "Calculated by the harmonic theory of Allen and Feldman, in r²SCAN+rVV10 without spin, by our plane-wave PAW DFT code. That relaxed the cell's atoms again at its volume, to 0.003 eV/Å, and found its force constants by perturbation theory, at 500 eV and Γ. They were interpolated to 4×4×4 wavevectors, with the long-ranged forces of the Born charges. A mode's diffusivity sums its couplings to the others by the heat flux, and we gave that sum's delta function a Gaussian's standard deviation of 1.5 meV, which is four spacings of the lower half of the modes. The modes have Bose–Einstein statistics, and the structure is frozen at every temperature. Anharmonicity, the long free paths of sound waves, any electrons' heat and a film's interfaces are left out.", "known_error": "It usually reads low, and it failed its check on films. For about 55 bulk oxide glasses at room temperature, it gave a median 0.8 of the measured value, and 0.65 to 1.1 for eight in ten. About a quarter of those were measured as diffusivities, which we multiplied by our own heat capacities. For 19 oxide and nitride films the median was 0.8 too, but that range was 0.5 to 1.6, and it predicted the changes between one laboratory's films no better than assuming none. In–Zn and In–Ga–Zn oxides read 0.45 to 0.75, and no oxide of Hf or Zr could be checked. Other temperatures are nearly unchecked, and the cold values can be much lower still, as Si₃N₄'s was at 100 K.", "at_300_k_w_per_m_k": 0.846, "along_x_y_and_z_at_300_k_w_per_m_k": [0.729, 1.01, 0.804], "by_temperature_w_per_m_k": {"100 K": 0.42, "150 K": 0.583, "200 K": 0.698, "250 K": 0.782, "300 K": 0.846, "400 K": 0.936, "500 K": 0.992, "600 K": 1.03}}, "dielectric_response": {"method": "Perturbation theory in r²SCAN+rVV10 by our DFT code, on a shifted 2×2×2 mesh, with the ions' part from the harmonic modes at Γ. One soft mode can dominate that part in a cell.", "known_error": "These weren't themselves checked against measurements. In 356 oxide cells both constants were a median 2% above those of a method in VASP, whose static constant erred by about 25% against measured oxides. That one was 1.6 to 1.8 times too high for five of nine films with much La or Zr, and only 0.4 to 0.6 of the four highest measured constants, those of Nb₂O₅, SrTa₂O₆, LaLuO₃ and a bismuth borate.", "electronic_dielectric_constant": 2.1, "static_dielectric_constant": 3.59, "mean_born_charges_e": {"B": 2.12, "O": -1.57, "Si": 3.16}}, "run_times": ["r²SCAN+rVV10 relaxation, perturbation theory with a field and Allen–Feldman sums in our DFT code (101 atoms): 493 s on 16 vCPUs (AMD EPYC)."]}